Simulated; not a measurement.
{"formula": "CaPdGaGe2", "space_group": "I-4m2", "property": "optical response and colour of a metal", "method": {"name": "r²SCAN", "program": "dft", "known_error": "In our tests on 21 metals, its reflectance near 633 nm missed the measured one by 4 percentage points in the median, but by 19 to 28 in copper, TiN and AuAl₂, and in an earlier test by 38 in VN."}, "notes": ["The spectrum is that of independent particles, without local fields or spin–orbit coupling. The free electrons' damping isn't calculated, but taken as 0.1 eV. The transitions between bands are smeared by 0.1 eV, and their lifetimes, which would smooth peaks and dips, are left out.", "A reflectance is a flat surface's at normal incidence, and the colour is that of its mirror reflection in daylight. They and ε are means over polarisations. The film is free-standing and has that mean ε, and the sunlight is AM1.5G. The sphere is far smaller than the wavelength, and a value for a range is a mean over photon energy. The dip is the lowest clear local minimum from 390 to 750 nm, and its place is only rough.", "The lowest plasmon is taken as the first energy at which ε₁ rises through zero with an ε₂ under 2, or under 5 if that zero is sharp. The strongest peak of energy loss can lie far higher. Over 8 eV ε₁ often grazes zero, so the plasmon can be many eV wide, and another zero could have counted. Its energy hasn't been tested against measurement."], "structure": {"cell": {"a": 4.208, "c": 10.735}, "sites": [["Ca", "2a", 0, 0, 0], ["Pd", "2c", 0, 0.5, 0.25], ["Ga", "2d", 0, 0.5, 0.75], ["Ge", "4e", 0, 0, 0.385]], "relaxed_in": "r²SCAN", "starting_structure": "a calculated one from the Alexandria database"}, "values": {"unscreened_plasma_energy_of_free_electrons_eV": 4.5, "least_unscreened_plasma_energy_over_polarisations_eV": 4.0, "polarisation_of_plasmon_and_onset": "across c", "lowest_plasmon_eV": 14.52, "interband_onset_eV": null, "reflectance_percent": {"450 nm": 51, "550 nm": 51, "633 nm": 51, "650 nm": 50}, "permittivity_at_633_nm": {"ε1": 2.2, "ε2": 19}, "dip_in_reflectance": {"wavelength_nm": 690, "reflectance_percent": 49}, "interband_ε2": {"0.5 eV": 19, "0.75 eV": 23, "1 eV": 31, "1.25 eV": 22, "1.5 eV": 23, "2 eV": 18, "3 eV": 17, "5 eV": 9.5}, "colour_CIELAB": {"L*": 77, "a*": 0, "b*": 0, "C*": 0}, "sunlight_absorbed_by_an_opaque_piece_percent": 45, "daylight_through_a_10_nm_film_percent": 25, "width_of_hyperbolic_range_eV": 0.0, "absorption_of_a_small_sphere_in_water_um2_per_um3": {"400 to 700 nm": 13, "700 to 1350 nm": 6.5}, "mean_interband_ε2_from_800_to_2500_nm": 24}, "ground_state": {"method": "r²SCAN", "program": "dft", "energy_above_hull_meV_per_atom": 54, "magnetic_order": "none"}, "notes_on_the_results": {"notes": ["The free electrons' plasma energy is 4.50 eV (4.7 across c and 4.0 along c). The plasmon is given for light polarised across c, where the crystal conducts best. That polarisation's ε₁ first rises through zero at 1.40 eV, but with an ε₂ of 13 that is too damped to count as a plasmon. The lowest zero that is sharp, or has little loss, is the plasmon at 14.52 eV.", "Up to 8 eV, the mean ε₂ of the transitions between bands has a local peak of 31 at 1.0 eV. For light polarised across c, the ε₂ of the transitions between bands is already over 1 at 0.3 eV, the lowest energy that is looked at, so no onset is given. A clear window, in which it stays under 1 just above the plasmon, is looked for only where the plasmon lies under 5 eV.", "At 633 nm, by axis, ε is 8.4 + 15i across c and −10 + 27i along c. Depending on the polarisation, it reflects 43% across c and 66% along c, a contrast of 23 points.", "The absorption of a small sphere of it in water has no strong, clear peak between 0.5 and 5 eV, but rises to 55 μm² per μm³ by 5 eV. The sphere's plasmon needs ε₁ near −3.5 and a small ε₂.", "From 1.59 eV to 2.91 eV, ε₁ is negative for one polarisation and positive for another, and that is the widest of several such stretches. But to count as hyperbolic it has to be larger in size than ε₂ in both, and no such range is 0.05 eV wide. Within that stretch it comes nearest at 2.12 eV, where ε is 8.1 + 16i across c and −9.9 + 21i along c."]}, "run_times": {"this_property": ["r²SCAN single point with independent-particle optics (5 atoms, 600 k-points, 74 bands, k·p interpolation between the k-points): 56 s on 4 vCPUs (Intel Xeon)."]}}